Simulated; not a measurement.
{"formula": "V2FePt", "space_group": "P4/mmm", "property": "magnetic ground state among collinear orders", "method": {"name": "r²SCAN", "program": "dft", "known_error": "On metals of V to Ni other than oxides and halides in our tests, it told rightly whether a magnet has a net moment or is an antiferromagnet in 82 of 96, made strong magnets' net moments 14% too large on average, and gave moments to 13 of 22 that have no magnetic order. Its competing phases and elements may have used any of our builds. Put on one zero, their energies agreed within 0.13 meV per atom in nine of ten, but about one magnetic run in fifty ended in another state."}, "notes": ["The moments are spins alone, and a site's is that within a sphere whose radius is about 0.4 of its atom's shortest bond.", "The values with spin–orbit coupling rest on a further run, with no atom moved and the spins started along c. All the others leave it out.", "r²SCAN puts the magnetic metals Cr, Fe and Co too low in energy beside many of their compounds, so one that has been made can seem unstable, most of all where that element is among its competing phases.", "Plain r²SCAN's moments in the antiferromagnetic metals that we tested were about right where the measured ones are large, but 1 to 2 μB too high where those are about 2 μB or less. Plain r²SCAN also gives moments, small or large, to many metals that have no magnetic order."], "caution": "Some of these results are doubtful; see the notes after them.", "values": {"magnetic_order": "antiferromagnetic", "kind_of_order_is_decided_in_this_method": true, "net_moment_μB_per_formula_unit": 0.0, "site_moments_μB": {"Fe": [1.62, -1.62]}, "with_spin_orbit": {"sizes_of_spin_moments_μB": {"Fe": 1.62}}, "without_it_on_the_same_k_points": {"sizes_of_spin_moments_μB": {"Fe": 1.62}}, "list_of_orders": [{"order": "the ground state's order (spins opposed in all of the Fe–Fe pairs at 2.75 Å and all at 6.94 Å)", "energy_meV_per_magnetic_atom": -14.4}, {"order": "parallel spins on Fe with V opposed", "energy_meV_per_magnetic_atom": 0}, {"order": "spins opposed in all of the Fe–Fe pairs at 2.75 Å and none at 6.94 Å", "energy_meV_per_magnetic_atom": 3.8}, {"order": "spins opposed in none of the Fe–Fe pairs at 2.75 Å and all at 6.94 Å", "energy_meV_per_magnetic_atom": 4.2}]}, "structure": {"cell": {"a": 2.722, "c": 7.013}, "sites": [["V", "2g", 0, 0, 0.2235], ["Fe", "1c", 0.5, 0.5, 0], ["Pt", "1d", 0.5, 0.5, 0.5]], "relaxed_in": "r²SCAN", "starting_structure": "a calculated one from the Alexandria database"}, "ground_state": {"method": "r²SCAN", "program": "dft", "energy_above_hull_meV_per_atom": 185}, "notes_on_the_results": {"notes": ["By their coarse meshes of k-points, the list's energies can be several meV off.", "Spins are opposed in all of the Fe–Fe pairs at 2.72 Å and in none at 3.85 Å. The spins form alternating (111) layers, 1.9 Å apart.", "This is the lowest state found from 19 collinear starts. The list's distances and energies, per Fe, are from rougher runs with fewer k-points, on the structure relaxed from parallel spins. With the two compared states relaxed and with the full k-points, this state lies 19.1 meV per Fe below the state whose large Fe spins are parallel. The list leaves out further states, from +14.0 up."]}}